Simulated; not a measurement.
{"layers_of": "Si", "formula": "Si", "series": "Only the coverage changes.", "face": "CoSi(100)", "about": "Part of a network of reactions for the thermal atomic layer deposition of CoSi on itself. The slab was cut from the crystal at rev-vdW-DF2's lattice (a = 4.419 Å), and is 7.5 Å thick, with its lowest 50% of atoms held and Co and Si outermost. In rev-vdW-DF2 it had the lowest surface energy, by only 1 to 3%, of 29 endings of 6 low-index faces that aren't polar, each in its smallest cell, at chemical potentials midway between those of the film's equilibria with its two neighbouring solids. In rev-vdW-DF2's tests of this slab with Cl, CO and an adatom, a finer k-mesh than the energies' moved an energy of adsorption by up to 0.008 eV (0.5%), a wider cell (where the site was the same) by 0.005 eV (0.3%), and more held layers by 0.01 eV (0.7%), where the percentages are of those energies' mean size. The clean slab has no moment in rev-vdW-DF2, but r²SCAN+rVV10 has a magnetic state that is 20 meV an atom lower, which isn't used.", "method": "Plane-wave PAW DFT in our DFT code. rev-vdW-DF2 made the structures and vibrations, from starts that learned potentials proposed, and r²SCAN+rVV10, optB88-vdW and RPBE are single points on those structures. optB88-vdW is close kin to rev-vdW-DF2, so their agreement shows little. RPBE has no dispersion, so it binds large fragments too weakly, to the slab and to each other. A star marks what is adsorbed. Energies are electronic, with no zero-point energy unless they say so. PET-MAD ran with D3 dispersion. The slab is Co48Si48, with its lowest 48 atoms held, in a cell of 1.17 nm² by 22.5 Å, with a dipole correction. Its k-mesh is 2×2 shifted for structures and 3×3 for energies, which are extrapolated from a Gaussian smearing of 0.2 eV. Each energy had a search for lower electronic states. rev-vdW-DF2's also tested for a magnet, and the other methods have spin only where it found one. Each layer is the lowest that was found with every copy whole and touching the slab, and with no atom of the slab over about 1.8 Å from its site. It has to repeat with the cell, so an order that doesn't fit is missed. Copies may not come within bonding distance, of about 1.25 single bonds, except by metal, Si or B atoms, or as bare P. Nothing here tests a layer against breaking up, or against a compound of the film.", "known_errors": ["Against 9 binding energies of H, O and small molecules on Ru, Rh and Ir, derived from measurements, the mean absolute error was 0.33 eV (29% of the mean size) in rev-vdW-DF2, 0.49 (43%) in r²SCAN+rVV10, 0.33 (29%) in optB88-vdW and 0.29 (25%) in RPBE. In rev-vdW-DF2, all of them were too strong. RPBE's error is mostly that of NH₃ and two alkanes, which it binds too weakly or not at all. In rev-vdW-DF2, 7 differences between them of over 0.2 eV (0.61 on average) were 25% off, and 100% had the right sign. So rev-vdW-DF2 missed our pass mark (0.2 eV and 25%, with differences under 50% off and 85% right in sign). Trends between faces are barely tested. No measured case had a halogen, a precursor or a large ligand, or was on Mo or a compound.", "Against the 7 densest layers seen in vacuum on Ru and Rh, the mean absolute error was 0.10 of a layer (17% of the mean size) in rev-vdW-DF2, 0.14 (23%) in r²SCAN+rVV10, 0.10 (17%) in optB88-vdW and 0.08 (14%) in RPBE. Ours end where one more molecule binds by under 30 kT, partly at assumed temperatures, and Cl's and Br's were 56% and 31% too dense in rev-vdW-DF2, though slow sticking may limit the measured ones. Against 2 measured falls of binding with coverage on Ru, the mean absolute error was 0.18 eV (41% of the mean size) in rev-vdW-DF2, 0.15 (34%) in r²SCAN+rVV10, 0.18 (40%) in optB88-vdW and 0.07 (16%) in RPBE. So rev-vdW-DF2 met our pass mark (20% in the layers, and 0.2 eV and 50% in the falls). No measured case was of a large ligand, or on Mo or a compound.", "For 42 random fragments and faces, a search twice as long from another seed differed by 0.010 eV a copy on average over 216 counts (4% of their mean change with coverage), and 0.24 at worst, where no atom of the slab had moved by over 0.8 Å. Where one had, it was 0.037 eV a copy on average over 69 counts (11% of their mean change with coverage), and 0.23 at worst.", "In 54 random cases with no spin in the narrower cells, VASP's r²SCAN+rVV10 gave the changes in a copy's mean energy with coverage within 0.011 eV of this program's on average (2.4% of their mean size), and 0.05 eV at worst."], "search": "At each count the learned potential PET-MAD began 64 to 128 relaxations, of ordered and random arrangements and of changes to the lowest. Another learned potential also ranked the lowest, with short anneals. DFT relaxed up to 4 of each count, and a lower one may exist.", "reaction": "SiH4(g) → Si* + 2 H2(g)", "how_to_read": "A further copy's energy is the mean for those added since the row before. Structures have z from the clean slab's highest atom. Only the last listed copy vibrates, with everything else still, and it needn't be a typical one.", "clean_face_in_rev-vdW-DF2": {"sides_Å": [[12.5, 0.0], [-3.12, 9.37]], "repeats_of_its_smallest_cell": 6, "work_function_eV": 4.79, "highest_atoms_Å": "Si 7.82 3.70 -2.17; Si 10.94 0.57 -2.17; Si 1.57 3.70 -2.17; Si 4.69 0.57 -2.17; Si 4.69 6.82 -2.17; Si -1.56 6.82 -2.17; Co 5.61 4.66 -2.16; Co 8.74 1.54 -2.16; Co -0.64 4.66 -2.16; Co 2.48 1.54 -2.16; Co 2.48 7.79 -2.16; Co 8.73 7.79 -2.16; Co 4.73 2.49 -0.87; Co 4.74 8.74 -0.87; Co 10.98 2.49 -0.86; Co -1.52 8.74 -0.87; Co 1.61 5.62 -0.87; Co 7.86 5.61 -0.87; Si 6.86 1.55 -0.64; Si 6.86 7.79 -0.64; Si 0.61 1.55 -0.64; Si 0.61 7.80 -0.64; Si 3.73 4.67 -0.64; Si 9.98 4.67 -0.64; Si 6.35 4.07 0.00; Si 9.47 0.95 0.00; Si 0.10 4.08 0.00; Si 3.22 0.95 0.00; Si 3.22 7.20 0.00; Si 9.47 7.20 0.00; Co 8.46 3.07 -0.07; Co 8.46 9.32 -0.07; Co 2.21 3.08 -0.07; Co 2.21 9.33 -0.07; Co 5.34 6.20 -0.07; Co -0.91 6.20 -0.07"}, "layers": [{"copies": 1, "per_nm²": 0.9, "each_further_copy_eV": {"rev-vdW-DF2": -0.31, "r²SCAN+rVV10": -0.26, "optB88-vdW": -0.15, "RPBE": -0.05, "range": "0.26 eV, 135% of their mean size (0.16 eV without RPBE)", "signs": "agree"}, "in_rev-vdW-DF2": {"copies_by_their_bonds": {"Si to 3 Co and 2 Si": 1}, "bonds_to_the_slab_Å": {"Si–Co": "2.39 to 2.83", "Si–Si": "2.38 to 2.45"}, "mean_bader_charge_e": 0.14, "work_function_eV": 4.87, "largest_move_of_a_slab_atom_Å": 0.26, "the_last_copy's_wavenumbers_cm-1": "105 219 292", "structure_Å": "Si 4.23 10.06 1.24"}}, {"copies": 3, "per_nm²": 2.6, "each_further_copy_eV": {"rev-vdW-DF2": -0.51, "r²SCAN+rVV10": -0.45, "optB88-vdW": -0.33, "RPBE": -0.25, "range": "0.26 eV, 68% of their mean size (0.18 eV without RPBE)", "signs": "agree"}, "mean_of_all_copies_eV": {"rev-vdW-DF2": -0.44, "r²SCAN+rVV10": -0.39, "optB88-vdW": -0.27, "RPBE": -0.19}, "in_rev-vdW-DF2": {"copies_by_their_bonds": {"Si to 3 Co and 2 Si": 2, "Si to 2 Co and 3 Si": 1}, "bonds_to_the_slab_Å": {"Si–Co": "2.29 to 2.84", "Si–Si": "2.39 to 2.90"}, "to_the_nearest_other_copy_Å": "2.45 to 3.14", "contacts_of_bonding_length_between_copies": {"Si–Si": 1}, "mean_bader_charge_e": 0.16, "work_function_eV": 4.95, "largest_move_of_a_slab_atom_Å": 0.32, "the_last_copy_is_bonded": "Si to 2 Co and 3 Si", "the_last_copy's_wavenumbers_cm-1": "97 240 296", "structure_Å": "Si 3.31 5.10 1.34; Si 4.62 2.25 1.34; Si 0.99 5.87 1.36"}}, {"copies": 6, "per_nm²": 5.1, "each_further_copy_eV": {"rev-vdW-DF2": -0.35, "r²SCAN+rVV10": -0.3, "optB88-vdW": -0.21, "RPBE": -0.09, "range": "0.26 eV, 109% of their mean size (0.14 eV without RPBE)", "signs": "agree"}, "mean_of_all_copies_eV": {"rev-vdW-DF2": -0.4, "r²SCAN+rVV10": -0.35, "optB88-vdW": -0.24, "RPBE": -0.14}, "in_rev-vdW-DF2": {"copies_by_their_bonds": {"Si to 2 Co and 2 Si": 3, "Si to 1 Co and 1 Si": 2, "Si to 3 Co and 2 Si": 1}, "bonds_to_the_slab_Å": {"Si–Co": "2.19 to 2.72", "Si–Si": "2.42 to 2.81"}, "to_the_nearest_other_copy_Å": "2.33 to 2.53", "contacts_of_bonding_length_between_copies": {"Si–Si": 6}, "mean_bader_charge_e": 0.12, "work_function_eV": 4.78, "largest_move_of_a_slab_atom_Å": 0.25, "the_last_copy_is_bonded": "Si to 2 Co and 2 Si", "the_last_copy's_wavenumbers_cm-1": "180 264 352", "structure_Å": "Si 5.46 4.91 2.06; Si 7.19 3.13 1.97; Si 9.30 5.17 1.37; Si 3.80 3.13 1.57; Si 7.41 6.85 1.37; Si 5.39 1.43 1.62"}}, {"copies": 9, "per_nm²": 7.7, "each_further_copy_eV": {"rev-vdW-DF2": -0.4, "r²SCAN+rVV10": -0.38, "optB88-vdW": -0.25, "RPBE": -0.13, "range": "0.27 eV, 93% of their mean size (0.15 eV without RPBE)", "signs": "agree"}, "mean_of_all_copies_eV": {"rev-vdW-DF2": -0.4, "r²SCAN+rVV10": -0.36, "optB88-vdW": -0.24, "RPBE": -0.13}, "in_rev-vdW-DF2": {"copies_by_their_bonds": {"Si to 2 Co and 2 Si": 3, "Si to 3 Co and 2 Si": 2, "Si to 1 Co and 1 Si": 2, "Si to 1 Co": 1, "Si to 2 Co and 1 Si": 1}, "bonds_to_the_slab_Å": {"Si–Co": "2.19 to 2.76", "Si–Si": "2.34 to 2.92"}, "to_the_nearest_other_copy_Å": "2.35 to 2.45", "contacts_of_bonding_length_between_copies": {"Si–Si": 8}, "mean_bader_charge_e": 0.11, "work_function_eV": 4.73, "largest_move_of_a_slab_atom_Å": 0.27, "the_last_copy_is_bonded": "Si to 1 Co and 1 Si", "the_last_copy's_wavenumbers_cm-1": "208 246 252", "structure_Å": "Si 7.43 7.13 1.36; Si 5.58 0.87 2.64; Si 7.99 4.75 1.51; Si 4.38 10.31 1.27; Si 0.54 6.23 1.68; Si 2.21 7.97 2.05; Si 4.33 2.51 1.31; Si 2.39 4.79 1.57; Si 4.18 6.39 2.10"}}, {"copies": 12, "per_nm²": 10.2, "each_further_copy_eV": {"rev-vdW-DF2": -0.41, "r²SCAN+rVV10": -0.34, "optB88-vdW": -0.3, "RPBE": -0.11, "range": "0.30 eV, 103% of their mean size (0.11 eV without RPBE)", "signs": "agree"}, "mean_of_all_copies_eV": {"rev-vdW-DF2": -0.4, "r²SCAN+rVV10": -0.35, "optB88-vdW": -0.26, "RPBE": -0.13}, "in_rev-vdW-DF2": {"copies_by_their_bonds": {"Si to 1 Co and 1 Si": 5, "Si to 2 Co and 2 Si": 3, "Si to 1 Co": 2, "Si to 2 Co and 1 Si": 1, "Si to 1 Co and 2 Si": 1}, "bonds_to_the_slab_Å": {"Si–Co": "2.22 to 2.78", "Si–Si": "2.34 to 2.91"}, "to_the_nearest_other_copy_Å": "2.31 to 2.42", "contacts_of_bonding_length_between_copies": {"Si–Si": 15}, "mean_bader_charge_e": 0.1, "work_function_eV": 4.56, "largest_move_of_a_slab_atom_Å": 0.32, "the_last_copy_is_bonded": "Si to 1 Co and 2 Si", "the_last_copy's_wavenumbers_cm-1": "193 229 367", "structure_Å": "Si 7.18 9.48 2.16; Si 0.96 3.35 2.10; Si 7.61 5.89 1.32; Si -1.58 9.10 1.46; Si 5.43 7.87 1.63; Si -0.14 1.19 2.06; Si -0.43 7.13 2.08; Si 6.84 0.13 1.69; Si 9.11 4.12 2.02; Si 8.53 1.84 2.12; Si -1.04 4.87 2.04; Si 1.86 7.85 1.74"}}, {"copies": 15, "per_nm²": 12.8, "each_further_copy_eV": {"rev-vdW-DF2": -0.51, "r²SCAN+rVV10": -0.49, "optB88-vdW": -0.42, "RPBE": -0.21, "range": "0.30 eV, 74% of their mean size (0.09 eV without RPBE)", "signs": "agree"}, "mean_of_all_copies_eV": {"rev-vdW-DF2": -0.42, "r²SCAN+rVV10": -0.38, "optB88-vdW": -0.29, "RPBE": -0.14}, "in_rev-vdW-DF2": {"copies_by_their_bonds": {"Si to 1 Co and 1 Si": 6, "Si to 1 Co": 6, "Si to 1 Co and 2 Si": 3}, "bonds_to_the_slab_Å": {"Si–Co": "2.34 to 2.41", "Si–Si": "2.37 to 2.89"}, "to_the_nearest_other_copy_Å": "2.32 to 2.37", "contacts_of_bonding_length_between_copies": {"Si–Si": 21}, "mean_bader_charge_e": 0.08, "work_function_eV": 4.51, "largest_move_of_a_slab_atom_Å": 0.19, "the_last_copy_is_bonded": "Si to 1 Co and 1 Si", "the_last_copy's_wavenumbers_cm-1": "224 290 339", "structure_Å": "Si 3.96 6.22 2.08; Si 7.09 9.34 2.08; Si 0.84 3.09 2.08; Si 8.04 5.85 1.59; Si -1.34 8.98 1.60; Si 4.91 2.73 1.59; Si 3.03 3.98 2.16; Si 6.16 7.10 2.16; Si -0.09 0.85 2.16; Si -0.10 7.04 2.08; Si 6.15 0.79 2.08; Si 9.28 3.92 2.08; Si 8.43 1.71 2.06; Si -0.95 4.83 2.05; Si 2.18 7.96 2.06"}}, {"copies": 16, "per_nm²": 13.7, "each_further_copy_eV": {"rev-vdW-DF2": -0.03, "r²SCAN+rVV10": 0.09, "optB88-vdW": 0.34, "RPBE": 0.29, "range": "0.37 eV, 197% of their mean size (0.37 eV without RPBE)", "signs": "too near zero to tell"}, "mean_of_all_copies_eV": {"rev-vdW-DF2": -0.4, "r²SCAN+rVV10": -0.35, "optB88-vdW": -0.25, "RPBE": -0.12}, "in_rev-vdW-DF2": {"copies_by_their_bonds": {"Si to 1 Co and 1 Si": 6, "Si to 2 Co and 1 Si": 3, "Si to 1 Co": 2, "Si to 2 Co and 2 Si": 2, "Si to 1 Si": 2, "Si to 2 Co and 3 Si": 1}, "bonds_to_the_slab_Å": {"Si–Co": "2.25 to 2.87", "Si–Si": "2.41 to 2.89"}, "to_the_nearest_other_copy_Å": "2.30 to 3.16", "contacts_of_bonding_length_between_copies": {"Si–Si": 22}, "mean_bader_charge_e": 0.1, "work_function_eV": 4.54, "largest_move_of_a_slab_atom_Å": 0.32, "the_last_copy_is_bonded": "Si to 2 Co and 2 Si", "the_last_copy's_wavenumbers_cm-1": "108 229 277", "structure_Å": "Si 1.15 2.37 2.21; Si 7.39 9.30 2.05; Si -2.67 9.49 1.72; Si 8.38 5.23 1.44; Si 3.46 2.25 2.14; Si 7.43 2.22 2.21; Si -0.86 7.92 1.65; Si 6.15 5.70 2.28; Si 3.55 9.37 1.79; Si 1.12 9.31 2.08; Si 5.46 3.50 2.43; Si 5.42 7.91 1.67; Si -2.77 2.20 2.14; Si 10.64 5.79 2.15; Si -0.87 3.63 2.33; Si 2.71 5.23 1.35"}}, {"copies": 18, "per_nm²": 15.4, "each_further_copy_eV": {"rev-vdW-DF2": 0.12, "r²SCAN+rVV10": 0.29, "optB88-vdW": 0.41, "RPBE": 0.37, "range": "0.29 eV, 97% of their mean size (0.29 eV without RPBE)", "signs": "agree"}, "mean_of_all_copies_eV": {"rev-vdW-DF2": -0.34, "r²SCAN+rVV10": -0.28, "optB88-vdW": -0.18, "RPBE": -0.06}, "in_rev-vdW-DF2": {"copies_by_their_bonds": {"Si to 1 Co and 1 Si": 10, "Si to 1 Co and 2 Si": 2, "Si to 2 Co and 2 Si": 2, "Si to 2 Co and 3 Si": 2, "Si to 2 Co and 1 Si": 1, "Si to 1 Co": 1}, "bonds_to_the_slab_Å": {"Si–Co": "2.33 to 2.80", "Si–Si": "2.47 to 2.92"}, "to_the_nearest_other_copy_Å": "2.31 to 2.41", "contacts_of_bonding_length_between_copies": {"Si–Si": 27}, "mean_bader_charge_e": 0.07, "work_function_eV": 4.58, "largest_move_of_a_slab_atom_Å": 0.27, "the_last_copy_is_bonded": "Si to 1 Co", "the_last_copy's_wavenumbers_cm-1": "227 267 299", "structure_Å": "Si 2.41 8.14 2.18; Si 4.43 4.97 1.97; Si 6.10 1.01 1.98; Si 4.48 2.67 1.56; Si 7.77 6.00 1.60; Si 0.01 7.26 1.95; Si 10.08 0.25 2.26; Si 0.73 3.44 2.27; Si 8.80 8.14 2.33; Si -1.04 5.14 2.16; Si 9.20 4.16 1.99; Si -1.58 9.01 1.60; Si 2.39 1.79 2.34; Si 8.35 1.97 2.19; Si -0.98 1.99 1.38; Si 2.14 5.29 1.45; Si 4.92 8.20 1.57; Si 5.87 6.49 2.95"}}, {"copies": 19, "per_nm²": 16.2, "each_further_copy_eV": {"rev-vdW-DF2": 0.62, "r²SCAN+rVV10": 0.77, "optB88-vdW": 0.83, "RPBE": 0.94, "range": "0.32 eV, 41% of their mean size (0.21 eV without RPBE)", "signs": "agree"}, "mean_of_all_copies_eV": {"rev-vdW-DF2": -0.29, "r²SCAN+rVV10": -0.22, "optB88-vdW": -0.13, "RPBE": -0.01}, "in_rev-vdW-DF2": {"copies_by_their_bonds": {"Si to 1 Co and 1 Si": 6, "Si to 2 Co and 2 Si": 3, "Si to 1 Co": 3, "Si to 1 Si": 3, "Si to 2 Co and 3 Si": 2, "Si to 1 Co and 2 Si": 1, "Si to 2 Co and 1 Si": 1}, "bonds_to_the_slab_Å": {"Si–Co": "2.27 to 2.78", "Si–Si": "2.46 to 2.91"}, "to_the_nearest_other_copy_Å": "2.30 to 2.41", "contacts_of_bonding_length_between_copies": {"Si–Si": 30}, "mean_bader_charge_e": 0.08, "work_function_eV": 4.51, "largest_move_of_a_slab_atom_Å": 0.35, "the_last_copy_is_bonded": "Si to 1 Si", "the_last_copy's_wavenumbers_cm-1": "190 274 312", "structure_Å": "Si 7.15 6.33 1.47; Si 1.65 -0.23 1.56; Si 11.30 2.17 1.45; Si 0.94 8.88 2.02; Si 7.85 8.48 2.17; Si 2.24 5.20 1.62; Si 7.70 2.65 2.47; Si 1.07 1.97 2.00; Si 5.71 4.69 2.49; Si 2.63 3.35 3.03; Si 9.45 1.02 2.48; Si 5.81 1.05 2.24; Si 4.21 6.50 2.07; Si 4.33 8.83 1.45; Si 4.40 2.85 1.48; Si 0.40 6.57 1.82; Si -1.44 5.12 2.21; Si 8.77 4.61 1.66; Si -2.60 7.33 2.55"}}], "denser_layers": "With 21 copies DFT's relaxations left no such layer: a copy rose out of contact with the slab (4 starts). So the last row is where the search ended, and a real layer may saturate before or after it.", "unevenness": "In rev-vdW-DF2 these counts lie above patches of a thinner and a denser layer: 6 (0.18 eV a cell), 9 (0.23 eV a cell), 12 (0.27 eV a cell). Either the copies gather into islands, or the cell or the search missed a lower arrangement.", "lower_structures": ["In rev-vdW-DF2, with 19 in the cell, a start in which a copy rose out of contact with the slab ended 0.44 eV a cell lower, so that layer is at best metastable."], "whether_the_methods_agree_on_further_copies": {"margin_eV": 0.05, "on_each_member's_sign": {"agree": 8, "disagree": 0, "too_close_to_tell": 1}, "on_each_pair's_order": {"agree": 30, "disagree": 0, "too_close_to_tell": 6}}, "run_times": ["a search for a fragment's layers with the learned potential PET-MAD (120 atoms): 4,148 s on 16 vCPUs (AMD EPYC).", "anneals by molecular dynamics, and relaxations with a learned potential, and not DFT, 10 runs (97 to 117 atoms): 91 to 185 s each on one shared H100.", "relaxations with a learned potential, and not DFT, 10 runs (97 to 117 atoms): 1 to 2 s each on one shared H100.", "rev-vdW-DF2 relaxation of a slab in our DFT code, 40 runs (96 to 117 atoms): 26 to 297 s each on 16 vCPUs (AMD EPYC).", "rev-vdW-DF2 single point on a slab in our DFT code, with a search for lower electronic states, 11 runs (96 to 115 atoms): 20 to 626 s each on 16 vCPUs (AMD EPYC).", "r²SCAN+rVV10 single point on a slab in our DFT code, with a search for lower electronic states, 10 runs (96 to 115 atoms): 140 to 265 s each on 16 vCPUs (AMD EPYC).", "optB88-vdW single point on a slab in our DFT code, with a search for lower electronic states, 10 runs (96 to 115 atoms): 38 to 76 s each on 16 vCPUs (AMD EPYC).", "RPBE single point on a slab in our DFT code, with a search for lower electronic states, 10 runs (96 to 115 atoms): 33 to 77 s each on 16 vCPUs (AMD EPYC).", "rev-vdW-DF2 force constants of an adsorbate by finite differences in our DFT code, 9 runs (97 to 115 atoms): 90 to 136 s each on 16 vCPUs (AMD EPYC)."]}